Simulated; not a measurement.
{"property": "capture of carriers at a defect's level", "host": "α-quartz SiO₂", "formula": "SiO2", "space_group": "P3_221", "defect": "N on a site of O next to an interstitial F", "symbol": "N_O–F_i", "level": "(0/-1)", "series": ["Capture at the levels of N_O–F_i in α-quartz SiO₂", "Capture at the (0/-1) level of N_O in α-quartz SiO₂, alone and with a neighbouring defect", "Capture at the (0/-1) level of F_i in α-quartz SiO₂, alone and with a neighbouring defect"], "method": "Every value is calculated by DFT, and not measured, in our plane-wave PAW DFT code. Each is under its method's name: the screened hybrid HSE06; DD-r²SCAN, which is r²SCAN with a share of 1/ε∞ = 0.417 of unscreened exact exchange; the middle-range hybrid HISS; or plain r²SCAN, whose gap is too narrow. The cell has 144 sites, on r²SCAN's lattice, with one mean-value k-point and smooth cutoffs centred on 510 eV (HSE06 and HISS) and 570 eV (DD-r²SCAN and r²SCAN). Each charge's start came from a search of many sites, shapes and spins in r²SCAN and HSE06, on an earlier build. HSE06 relaxed those starts. To find two states that a downhill path joins, one charge's structure is then given the other charge and relaxed. Each method relaxed both states at those spins, and followed each along the line through the minima, with closed shells kept unpolarised. Lower electronic states were searched for at both minima's structures, and not at the other points. The points take a looser SCF tolerance than the default, which moved a test's energy by under 0.2 meV. Where the carrier leaves its orbital on the defect, the difference of the two curves is extended as a straight line. Levels have Kumagai and Oba's correction (Phys. Rev. B 89, 195205), and count from that method's own band edges. The ions beyond the cell are added, as a second vibration that a point charge displaces, to the relaxation energies, Huang–Rhys factors, light, barriers and cross-sections. Cross-sections follow Alkauskas, Yan and Van de Walle (Phys. Rev. B 90, 075202), on each method's anharmonic curves. All take HSE06's electron–phonon coupling with the bands within 26 meV of the edge, uncorrected for the cell's charge, and a point charge's Sommerfeld factor at HSE06's harmonic mean mass. That analysis is by our own code. There is no spin–orbit coupling, dispersion term, vibrational entropy or narrowing of the gap by vibrations.", "lab_check": {"result": "This kind missed most of the marks that were set before it was compared with measurements. Only its levels passed. The figures are HSE06's, mostly for Si, Ge and GaN, and no gate oxide or silicon nitride was checked.", "levels": "Passed in HSE06 and DD-r²SCAN, and missed in the other two. 55 of 57 were found, and missed by 0.13 eV on average (10% of the gap), and by up to 0.67. DD-r²SCAN's missed by 0.13, HISS's by 0.18 and r²SCAN's by 0.28. Differences within a host missed by 0.14 eV, which is 90% of their mean size, though those over 0.2 eV had the right sign in 93% of pairs. The only three in oxides (Ga₂O₃ and ZnO) were all about 0.4 eV too shallow (34 to 71% of their depth). HSE06's gaps of GaN and AlN are 8% too narrow, and the other hybrids' 5 to 16% too wide. Oxides' gaps may be further off.", "relaxation_energies": "Missed. 20 were too large by 0.17 eV on average (53% of the measured mean), as an offset and not a factor, and the other hybrids' were larger still. In GaN about 0.07 eV of that comes from how the measured ones are defined. Changes within a host were good to 28%, and those over 0.1 eV had the right sign in 96% of pairs. Ten phonon energies were 37% too low, largely as they leave out the ions beyond the cell.", "light": "Missed. All 16 energies were too low, by 0.45 eV on average (17%; DD-r²SCAN's missed by 12% and HISS's by 11%) and by up to 1.3 in ZnO, though changes over 0.2 eV within a host all had the right sign. Ten widths in GaN were within 11% on average, but their order was unreliable.", "cross_sections": "Missed badly. 30 of 44 got a value. The 16 that release under three times their relaxation energy were off by a median factor of 10, and by up to 10⁵. The other 14 were off by a median factor of about 6,000, and by up to 10¹⁰ or more, nearly all too low, as were all 7 at attractive centres.", "barriers": "Missed. The cross-sections' own had a value for only 11, which missed by 0.02 eV on average, or as much as their size. Of the 16 classical barriers on the curves, 8 were under 0.1 eV, and the rest were 0.12 to 2.3 eV. So a high barrier or a small cross-section here doesn't show that the real capture is slow."}, "known_error": "A random sample, of 69 levels of 25 defects, was repeated in HSE06 in a cell about twice as large, at one k-point. In gaps over 2 eV the levels moved by 0.3% of the gap on average, the relaxation energies by 1.5% of their mean and the barriers by 5% of theirs. In narrower gaps those were 1.3%, 7% and 27%, the last mostly in a few cases. Cross-sections typically moved under twofold, but at worst by over 10⁵ (in Ge). By the later, fuller set of those repeats, about one in nine distances between the minima, and one in seven Huang–Rhys factors, moved by 10% or more. Searching 26 crossings in all coordinates changed their barriers by about 20% of their mean, and lowered 5 by over 0.1 eV. In a small cell, VASP's HSE06 repeated 172 sums of the two relaxation energies to 0.3% of their mean in the wider gaps, and to 0.5% in the narrower. In one more it ended in another electronic state, and was 55% higher. A barrier that rests on an extended curve is rough. Searching 61 defects again, with three times the random moves, found a lower state at 7 of their 183 stable charges (4%).", "definitions": "Q is the mass-weighted distance along the straight line from the higher charge's minimum (x = 0) to the lower's (x = 1). A charge's relaxation energy is its energy at the other's structure above its own minimum. Its phonon energy is from the cell's curvature along Q about that minimum, and its Huang–Rhys factor counts the phonons in its relaxation. A barrier on the curves is the least classical energy at which the two states meet, with the carrier at its band's edge. Tunnelling or a crossing off the line can make a real activation energy far lower, and a repulsive centre's field adds to it. Marcus's is (released − λ)²/4λ, for the mean relaxation energy λ, where the two are within twofold. A capture is inverted if it releases more than the final charge's relaxation energy. Light's energies are vertical ones, between the level and that band's edge. They're given where they lie in the gap and both charges keep the carrier on the defect, and don't show that it glows. A width is at half height, for a Gaussian. It takes one vibration along the line for all those in the cell, and so is narrower than they would give wherever soft and stiff ones both take part. A cross-section is for direct capture by many phonons alone, into one final structure, and is the coefficient over √(3kT/m), with the density-of-states mass. It leaves out capture through excited or hydrogen-like states, other vibrations, Auger capture and light, so a real one can be far larger. The carrier is taken to be in its band, though many oxides trap holes by themselves. A host's atom between the sites, with an empty site beside it, has sometimes just swung aside by about 1 Å, with its bonds whole. A small v is a vacancy.", "notes_with_values_in_HSE06_unless_they_name_another_method": ["Some of these results are doubtful; see the notes after them."], "band_gap_eV": {"HSE06": 7.82, "DD-r²SCAN": 10.58, "HISS": 8.97, "r²SCAN": 6.61}, "level_above_valence_band_eV": {"HSE06": 4.53, "DD-r²SCAN": 5.97, "HISS": 5.16, "r²SCAN": 3.45}, "distance_between_the_minima_u½Å": {"HSE06": 13.21, "DD-r²SCAN": 13.69, "HISS": 13.49, "r²SCAN": 13.11}, "longest_move_of_an_atom_Å": {"HSE06": 2.68, "DD-r²SCAN": 2.78, "HISS": 2.73, "r²SCAN": 2.65}, "part_of_each_relaxation_energy_from_ions_beyond_the_cell_eV": 0.33, "states": [{"charge": 0, "net_spin_μB": 0, "structure_in_HSE06": "One F lies between the sites, with 1 N at 1.41 Å, 4 Si at 2.47 to 3.02 Å and 7 O at 2.50 to 2.96 Å. One N lies on a 2-fold site of O, with 1 F at 1.41 Å and 2 Si at 1.71 Å. Those two atoms are 1.41 Å apart. Only an atom's twelve nearest neighbours are counted, and others may be as near as the last.", "relaxation_energy_eV": {"HSE06": 3.64, "DD-r²SCAN": 4.03, "HISS": 4.02, "r²SCAN": 3.06}}, {"charge": -1, "net_spin_μB": 1, "structure_in_HSE06": "One F lies between the sites, with 1 Si at 1.72 Å and 1 N at 2.23 Å. One N lies 0.37 Å from a 2-fold site of O, with 2 Si at 1.69 to 1.73 Å. Those two atoms are 2.23 Å apart."}], "electron_capture": {"reaction": "N_O–F_i(0) + e⁻ → N_O–F_i(-1)", "centre": "neutral", "energy_released_eV": {"HSE06": 3.29, "DD-r²SCAN": 4.61, "HISS": 3.81, "r²SCAN": 3.16}, "absorbed_light_that_frees_the_carrier_eV": {"HSE06": 6.94, "DD-r²SCAN": 8.64, "HISS": 7.83, "r²SCAN": 6.22}}, "hole_capture": {"reaction": "N_O–F_i(-1) + h⁺ → N_O–F_i(0)", "centre": "attractive", "energy_released_eV": {"HSE06": 4.53, "DD-r²SCAN": 5.97, "HISS": 5.16, "r²SCAN": 3.45}, "emitted_light_eV": {"HSE06": 0.88, "DD-r²SCAN": 1.94, "HISS": 1.14, "r²SCAN": 0.39}}, "agreement_between_methods": {"the_level_lies": {"in the gap's upper half": "HSE06, DD-r²SCAN, HISS and r²SCAN"}}, "atoms_in_HSE06": {"orbital_that_takes_the_carrier": "By Löwdin's projections at x = 0.8 and one k-point, which can make like atoms differ, it has 68% on N1 (mostly p) and 21% on F1 (mostly p), and 0% on the half of the atoms that is furthest from the defect.", "bonds_and_near_distances_that_change_most_Å_from_0_to_-1": ["F1–N1 1.410 → 2.227", "Si1–F1 2.467 → 1.716", "Si1–O2 1.610 → 1.723", "Si1–O3 1.607 → 1.677", "Si1–O1 1.602 → 1.660", "Si3–O1 1.619 → 1.589"], "columns": "atom | place at x = 0, in Å from the defect's middle | move to x = 1, in Å | moments at x = 0 and 1, in μB | Bader charges likewise", "nearest_atoms": ["F1 | 0.26 0.61 -0.24 | 0.77 -2.56 -0.15 | 0.00 0.08 | -0.40 -0.85", "N1 | -0.26 -0.61 0.24 | 0.09 0.44 -0.05 | 0.00 0.74 | -1.25 -1.62", "Si1 | 0.89 -1.13 1.39 | 0.07 0.03 -0.29 | 0.00 0.03 | 3.32 3.33", "Si2 | -1.76 -0.92 -0.52 | 0.12 0.22 0.07 | 0.00 0.07 | 3.32 3.30", "O1 | 0.37 -2.53 1.98 | 0.09 0.07 -0.06 | 0.00 0.00 | -1.67 -1.67", "O2 | 0.98 -0.02 2.56 | -0.10 -0.02 -0.10 | 0.00 0.02 | -1.67 -1.66", "O3 | 2.32 -1.27 0.68 | 0.30 0.32 0.27 | 0.00 0.00 | -1.67 -1.66", "Si3 | -0.59 -3.11 3.14 | 0.07 0.10 -0.09 | 0.00 0.00 | 3.35 3.35"]}, "host_crystal": {"primitive_cell_Å": ["4.9192 0.0000 0.0000", "-2.4596 4.2602 0.0000", "0.0000 0.0000 5.4160"], "supercell_matrix": [[-2, 1, 0], [-2, -3, 0], [2, 1, 2]], "nearest_image_Å": 13, "means_over_directions_in_r²SCAN": {"optical_permittivity": 2.4, "static_permittivity": 4.5, "mean_longitudinal_optical_phonon_meV": 124}, "masses_of_one_band_and_valley_in_HSE06": {"electron": {"density_of_states": 0.49, "harmonic_mean": 0.49}, "hole": {"density_of_states": 4.2, "harmonic_mean": 3.0}}}, "notes_on_the_results": {"notes_with_values_in_HSE06_unless_they_name_another_method": ["At the other charge's structure N_O–F_i(0) has a lower electronic state than the one whose values are given: by 0.32 eV in HSE06 (net spin 0 μB), 1.04 eV in DD-r²SCAN (net spin 2 μB), 0.77 eV in HISS (net spin 2 μB) and 0.34 eV in r²SCAN (net spin 2 μB).", "In HSE06, DD-r²SCAN, HISS and r²SCAN the two states didn't keep one localised orbital and their own minima along the line, so there are no curves.", "A level that involves a strongly relaxed state can depend on the cell. "]}, "run_times": ["HSE06 relaxation and search for lower electronic states in our DFT code, 3 runs (145 atoms): 20 to 23 s each on one H100.", "HSE06 in our DFT code: both charges' relaxations, the points of both curves, and the searches for lower electronic states (145 atoms): 197 s on one H100.", "HSE06 relaxation of the perfect supercell, and band edges in the primitive cell, in our DFT code (144 atoms): 15 s on one H200.", "HSE06 electron–phonon couplings with the band edges in our DFT code (145 atoms): 82 s on one H100.", "DD-r²SCAN in our DFT code: both charges' relaxations, the points of both curves, and the searches for lower electronic states (145 atoms): 374 s on one H100.", "DD-r²SCAN relaxation of the perfect supercell, and band edges in the primitive cell, in our DFT code (144 atoms): 16 s on one H200.", "HISS in our DFT code: both charges' relaxations, the points of both curves, and the searches for lower electronic states (145 atoms): 335 s on one H100.", "HISS relaxation of the perfect supercell, and band edges in the primitive cell, in our DFT code (144 atoms): 24 s on one H200.", "r²SCAN in our DFT code: both charges' relaxations, the points of both curves, and the searches for lower electronic states (145 atoms): 853 s on 32 vCPUs (Intel Xeon 6975P-C).", "r²SCAN relaxation of the perfect supercell, and band edges in the primitive cell, in our DFT code (144 atoms): 10 s on 32 vCPUs (AMD EPYC)."]}